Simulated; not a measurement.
{"formula": "TlMnH2Cl8", "space_group": "C2/m", "property": "Bader charges", "method": {"name": "r²SCAN+U+rVV10 (U = 1.7 eV on Mn), with Bader's analysis of the density", "program": "our DFT code", "known_error": "In our tests on over 100 crystals, our DFT code's and VASP's mean charges of an element differed by 0.01 e in the median, and by about 0.3 e at most, in perchlorates, where our DFT code's match a calculation with all the electrons."}, "notes": ["Sites are numbered by element in the order of the structure's list, and are given only where an element's atoms differ by 0.05 e or more.", "A Bader charge is not an oxidation state: in a salt it's usually smaller, and in an alloy it also counts how the atoms share the space.", "Our own script averages the atoms' charges, and gives any maximum of the density on a bond between two like atoms of a non-metal or metalloid to those atoms.", "The values leave out spin–orbit coupling.", "The remaining notes are on the crystal's structure and ground state.", "In our tests on five chlorides and bromides, the gap in r²SCAN with a U was up to 1.5 eV too narrow.", "r²SCAN+U+rVV10 can choose the wrong magnetic order, or give one to a crystal that really has none."], "caution": "The crystal's structure or ground state is in some doubt; see the notes after the results.", "structure": {"cell": {"a": 10.295, "b": 7.391, "c": 7.235, "beta": 92.91}, "sites": [["Tl", "2a", 0, 0, 0], ["Mn", "2c", 0, 0, 0.5], ["H", "4i", 0.252, 0, 0.7937], ["Cl", "4i", 0.2204, 0, 0.5295], ["Cl", "4i", 0.266, 0, 0.982], ["Cl", "8j", 0.0078, 0.2364, 0.2575]], "relaxed_in": "r²SCAN+U+rVV10 (U = 1.7 eV on Mn)", "starting_structure": "a calculated one from the Alexandria database"}, "values": {"mean_charges_e": {"Tl": 1.39, "Mn": 1.61, "H": 0.41, "Cl": -0.48}, "charges_of_unlike_sites_e": {"Cl1": -0.51, "Cl2": -0.37, "Cl3": -0.51}, "mean_basin_volumes_Å3": {"Tl": 17.7, "Mn": 9.5, "H": 2.9, "Cl": 30.0}}, "ground_state": {"method": "r²SCAN+U+rVV10", "program": "our DFT code", "energy_above_hull_meV_per_atom": 36, "magnetic_order": "antiferromagnetic"}, "notes_on_the_results": {"notes": ["The remaining notes are on the crystal's structure and ground state.", "The crystal's relaxation moved far from the starting structure."]}, "run_times": {"this_property": ["Our DFT code, r²SCAN+U+rVV10 single point with Bader charges (24 atoms, 72 k-points, spin-polarised): 1.7 min on 16 vCPUs (Intel Xeon)."]}}